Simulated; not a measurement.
{"formula": "Ag2Al2SeS3", "space_group": "C2", "property": "elastic stiffness", "method": {"name": "r²SCAN, from the stresses under strains of about 1% with the atoms relaxed, at 0 K", "program": "dft", "known_error": "In our tests of r²SCAN on semiconductors and insulators without moments, the bulk modulus was typically 6% from the measured one (167 crystals), and the shear modulus 4%, mostly too high (57)."}, "notes": ["The constants are the independent ones, in Voigt's notation, with x along a and y in the plane of a and b.", "The first three moduli are a polycrystal's, as Hill's means of Reuss's and Voigt's bounds, and they give the sound speeds and the Debye temperature. The hydrostatic bulk modulus is a single crystal's, in the limit of zero pressure. The minimum conductivity is Cahill's estimate of what vibrations alone would carry in the same solid fully disordered, at high temperature, and isn't the crystal's.", "An elastically stable crystal can still have unstable vibrations.", "The remaining notes are on the crystal's structure and ground state.", "r²SCAN puts Cu's and Ag's filled d levels too high, so such a compound's gap is typically 0.6 to 1.1 eV too narrow, and can close."], "structure": {"cell": {"a": 11.923, "b": 5.751, "c": 5.847, "beta": 118.54}, "sites": [["Ag", "4c", 0.134, 0, 0.8711], ["Al", "4c", 0.127, 0.5176, 0.3822], ["Se", "2a", 0, 0.2956, 0], ["S", "2b", 0, 0.7198, 0.5], ["S", "4c", 0.2508, 0.2668, 0.7026]], "relaxed_in": "r²SCAN", "starting_structure": "a calculated one from the Open Quantum Materials Database"}, "values": {"bulk_modulus_GPa": 66.5, "shear_modulus_GPa": 19.4, "young_modulus_GPa": 53.1, "poisson_ratio": 0.37, "elastically_stable": true, "elastic_constants_GPa": {"C11": 91.4, "C12": 56.9, "C13": 50.6, "C22": 84.5, "C23": 57.6, "C33": 94.2, "C44": 25.6, "C55": 16.6, "C66": 26.0, "C15": -9.0, "C25": -0.2, "C35": 2.9, "C46": -4.8}, "density_g_per_cm3": 4.19, "hydrostatic_bulk_modulus_GPa": 66.4, "bulk_modulus_bounds_GPa": [66.4, 66.7], "shear_modulus_bounds_GPa": [18.2, 20.6], "universal_anisotropy_index": 0.67, "bulk_over_shear_modulus": 3.43, "young_moduli_along_x_y_z_GPa": [45.0, 38.4, 50.6], "linear_compressibilities_along_x_y_z_per_TPa": [5.54, 5.06, 4.48], "longitudinal_sound_speed_km_per_s": 4.69, "transverse_sound_speed_km_per_s": 2.15, "mean_sound_speed_km_per_s": 2.42, "debye_temperature_K": 258, "minimum_lattice_thermal_conductivity_W_per_m_K": 0.64}, "ground_state": {"method": "r²SCAN", "program": "dft", "energy_above_hull_meV_per_atom": 3, "magnetic_order": "none"}, "run_times": {"this_property": ["r²SCAN relaxation in a fixed cell for the elastic constants, 9 runs (8 atoms, 120 k-points): from 13 s (3 steps) to 47 s (6 steps) on 16 vCPUs, summing to 4.6 min."]}}